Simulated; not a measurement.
{"formula": "Y2CoNi3As4", "space_group": "P-4m2", "property": "electric field gradients and quadrupole couplings", "method": {"name": "r²SCAN", "program": "our DFT code", "known_error": "In our tests on 74 crystals, none a known magnet or with a U, 83 quadrupole couplings lay typically 10% from the measured ones, but small ones can be far off, and in four salts with nearly degenerate d orbitals Fe's Mössbauer splittings were mostly 1.6 to 3 times too large."}, "notes": ["The gradients are for atoms at rest. Vzz is the tensor's principal value of largest size. A coupling is the size of eQVzz/h, for the isotope's tabulated quadrupole moment Q (Stone, IAEA, INDC(NDS)-0833, 2021). A site's number counts its element's sites in the structure's order.", "The gradients are those of the magnetic state, whose order, uneven filling of the orbitals or slight distortion can give a site a gradient or an asymmetry that the structure's symmetry forbids. Where it makes a site's atoms differ, the largest is given. An NQR line leaves out the hyperfine field of that order, which would split it.", "The remaining notes are on the crystal's structure and ground state.", "r²SCAN puts the magnetic metals Cr, Fe and Co too low in energy beside many of their compounds, so one that has been made can seem unstable, most of all where that element is among its competing phases.", "r²SCAN can give a metal moments that are too large, or that the real one lacks, and can choose the wrong order."], "caution": "Some of these results are doubtful; see the notes after them.", "values": {"sites": {"Y": {"Vzz_1e21_V_per_m2": 0.71, "asymmetry": 0.65}, "Co": {"Vzz_1e21_V_per_m2": -5.12, "asymmetry": 0.0, "isotope": "59Co", "quadrupole_coupling_size_MHz": 52.0, "highest_NQR_line_MHz": 11.1}, "Ni1": {"Vzz_1e21_V_per_m2": -3.15, "asymmetry": 0.0, "isotope": "61Ni", "quadrupole_coupling_size_MHz": 12.4, "highest_NQR_line_MHz": 6.18}, "Ni2": {"Vzz_1e21_V_per_m2": 0.34, "asymmetry": 0.97, "isotope": "61Ni", "quadrupole_coupling_size_MHz": 1.35, "highest_NQR_line_MHz": 0.771}, "As1": {"Vzz_1e21_V_per_m2": -10.2, "asymmetry": 0.0, "Vzz_axis": "along c", "isotope": "75As", "quadrupole_coupling_size_MHz": 76.8, "highest_NQR_line_MHz": 38.4}, "As2": {"Vzz_1e21_V_per_m2": -11.0, "asymmetry": 0.0, "Vzz_axis": "along c", "isotope": "75As", "quadrupole_coupling_size_MHz": 83.0, "highest_NQR_line_MHz": 41.5}, "As3": {"Vzz_1e21_V_per_m2": -1.11, "asymmetry": 0.66, "Vzz_axis": "along c (towards a neighbouring Ni)", "isotope": "75As", "quadrupole_coupling_size_MHz": 8.38, "highest_NQR_line_MHz": 4.48}}}, "structure": {"cell": {"a": 4.102, "c": 9.451}, "sites": [["Y", "2g", 0, 0.5, 0.2476], ["Co", "1a", 0, 0, 0], ["Ni", "1b", 0.5, 0.5, 0], ["Ni", "2g", 0, 0.5, 0.6209], ["As", "1c", 0.5, 0.5, 0.5], ["As", "1d", 0, 0, 0.5], ["As", "2g", 0, 0.5, 0.8664]], "relaxed_in": "r²SCAN", "starting_structure": "a calculated one from the Alexandria database"}, "ground_state": {"method": "r²SCAN", "program": "our DFT code", "energy_above_hull_meV_per_atom": 65, "magnetic_order": "ferromagnetic", "kind_of_order_is_decided_in_this_method": false}, "notes_on_the_results": {"notes": ["By Löwdin's projections, As1's p orbital along the axis of Vzz holds 1.36 electrons, and the two across it 1.16 each on average; As2's p orbital along the axis of Vzz holds 1.37 electrons, and the two across it 1.15 each on average; As3's p orbital along the axis of Vzz holds 1.32 electrons, and the two across it 1.33 each on average. These counts move charge from anions to cations, so they compare only between sites with like neighbours, and to about 0.03 electron. In our tests such counts followed large changes of a gradient, but not always those of about 10%.", "The gradient at Ni1 and Ni2 is less sure than the known error says. In our repeats of gradients over 0.3 × 10²¹ V/m² that passed our other checks, our DFT code's and VASP's sizes differed by over a quarter at 17 of 48 sites of Ni and 12 of 44 of Ir, against 4% of all others.", "At Y, Co, Ni1 and Ni2, a coarser mesh of k-points may change the gradient by up to a quarter, or by 0.04 × 10²¹ V/m² where it is small.", "Where the asymmetry is near 1, Vzz's sign and axis say little.", "The remaining notes are on the crystal's structure and ground state.", "The magnetic order is undecided, since the lowest states are too close to rank with confidence."]}, "run_times": {"this_property": ["Our DFT code, r²SCAN single point with electric field gradients, 2 runs (10 atoms, spin-polarised): 98 s (1,152 k-points) and 2.1 min (2,352 k-points) on 16 vCPUs (AMD EPYC).", "Our DFT code, r²SCAN single point (10 atoms, 576 k-points, spin-polarised): 48 s on 16 vCPUs (AMD EPYC).", "Together these used 73 vCPU-minutes."]}}